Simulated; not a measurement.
{"title": "On amorphous ZrF₄, SiCl₂(CH₃)₂ hands one Cl to one Zr atom, and leaves with one of the surface's halogen atoms", "sort": "barrier of a ligand exchange", "process": "A model of a step in thermal atomic layer etching. Materials and reagents are varied systematically, so this pair needn't be a known or workable etch.", "equation": "F* + SiCl₂(CH₃)₂ → Cl* + SiFCl(CH₃)₂", "notation": "A star marks what is bound to the surface. Each gas is the one written molecule, though some would condense or form dimers, as those of Al and Ga do strongly.", "surface": "amorphous ZrF₄. The reacting atom is one of the top Zr atoms, chosen for its low coordination. It starts with 6 F as neighbours, of which 1 F is terminal. Only paths that hand the ligand to that atom were searched.", "series": [{"series": "On fluorides and fluorinated surfaces, SiCl₂(CH₃)₂ hands one Cl to a metal atom, and leaves with one of the surface's halogen atoms", "what_changes": "the surface", "here": "amorphous ZrF₄"}, {"series": "On surfaces of ZrF₄, SiCl₂(CH₃)₂ hands one Cl to a metal atom, and leaves with one of the surface's halogen atoms", "what_changes": "the face or the site", "here": "amorphous ZrF₄"}, {"series": "On amorphous ZrF₄, a reagent hands one Cl to one Zr atom, and leaves with one of the surface's halogen atoms", "what_changes": "the reagent", "here": "SiCl₂(CH₃)₂"}, {"series": "On amorphous ZrF₄, a compound of Si hands one Cl to one Zr atom, and leaves with one of the surface's halogen atoms", "what_changes": "the ligands that stay", "here": "SiCl₂(CH₃)₂"}], "method": {"slab": "The slab is the lowest of 16 melts that were quenched within about 25 ps by the learned potential PET-MAD with D3(BJ). Both its sides were relaxed in r²SCAN+rVV10 before its lowest atoms were held. For this record DFT relaxed all but the 29 held atoms of the slab's 105 (Zr₂₁F₈₄), in a periodic cell of 11.80 by 11.80 Å at 90° (1.39 nm²) that is 27.5 Å high.", "dft": "Plane-wave PAW DFT, with a cutoff of 570 eV (around which the plane waves fade out), the Γ point alone, Gaussian smearing of 0.02 eV and a dipole correction. Each gas is one molecule in a box, at the same cutoff. Structures were converged on r²SCAN+rVV10's own forces, to 0.03 eV/Å unless a doubt says otherwise, by our optimiser, in which a learned potential only chooses the next point. Each energy is then a single point with a search for lower electronic states, magnetic ones included. The values in HSE06-D3(BJ), rev-vdW-DF2, RPBE and ωB97M-V are such single points on r²SCAN+rVV10's structures, and not those methods' own minima or saddles. RPBE has no dispersion term, so can put a state that dispersion binds, as it does a large adsorbed molecule, far too high.", "search": "Paths were searched with the potential PET-MAD (PET-MAD-S 1.6, learned from r²SCAN without spin), with D3(BJ) added. From 30 choices of reacting atoms it relaxed 224 poses with the bonds half made, tried to climb from 44 of them to saddles, and drove the bonds from 20 other starts, and found 22 paths, repeats included. The choices were of these sorts: Si goes to a terminal F of the same Zr atom; Si goes to a bridging F of the same Zr atom; Si goes to a terminal F that isn't bonded to that Zr atom. 6 of the lowest paths were then tried in DFT. The record gives one that runs downhill from the gas if there is one, and otherwise the lowest, preferring those without side reactions. Each saddle has a negative curvature in DFT, and was followed down on both sides. A lower path, or another reaction altogether, may exist. Any barrier between the gas and the path's start wasn't searched for in DFT. Where a path's products lie above its saddle, it was ranked mostly by their energy in the potential. The potential also searched for deeper bound states, from about 30 starts in which the ligand had already passed. In r²SCAN+rVV10, none had a rise to the products over 0.1 eV above the path's largest.", "zero_point_terms": "They are harmonic, from the vibrations of 18 atoms at and around the reacting bonds, with all the others held.", "warnings": "The optimiser's points go through the program's interface for dynamics, which can warn of a trajectory's energy whenever the search jumps to an unrelated structure. A real change of electronic state at a given structure shows against its single point, and is then listed as a doubt."}, "known_errors": ["This sort missed our check against the temperatures at which chlorosilanes begin to exchange Cl for F on fluoride powders, which tests only an order. Over 14 cases, the path's highest point over the free reagent in r²SCAN+rVV10 put 16 of 22 like pairs (73%) in the measured order, where the mark was 75% and chance gives 50%. No other reagent or sort of surface was tested. Si(CH₃)₄, which doesn't react, lay above SiCl₄ on 5 of the 5 fluorides that have both values, where the mark was 5 of 6. No single step's measured barrier was found.", "A search with twice the effort and another seed led DFT to a highest saddle or a product over 0.1 eV lower in 8 of 28 repeated cases (by up to 1.19 eV), and to another sort of outcome in 3. On bare oxides alone, it found a lower one in 4 of 7. A finer k-mesh changed 14 cases' energies by 0.003 eV on average (0.4% of their mean size), and by at most 0.01.", "Molecules and crystals passed our check of the changes between like cases, against measured or tabulated enthalpies, which include the vibrations that these energies lack. r²SCAN+rVV10's mean errors, with their shares of the enthalpies' mean size, were 0.17 eV (5%) for 19 sublimations of halides, 0.10 eV (9%) for 13 gaseous dimers and adducts, 0.31 eV (33%) for 9 gas reactions that each exchange two to four F for Cl (half of it from InF₃ alone) and 0.33 eV (35%) for 4 reactions that form gaseous acetylacetonates. In the first two groups its values mostly lie above the enthalpies. On r²SCAN+rVV10's structures the four shares were 4, 8, 50 and 52% in HSE06-D3(BJ); 11, 10, 39 and 46% in rev-vdW-DF2; 43, 42, 41 and 53% in RPBE; 4, 5, 35 and 24% in ωB97M-V.", "Energies are electronic ones, extrapolated to no smearing, with no zero-point, thermal or entropy terms and no spin–orbit coupling. They hold for this slab and coverage, and the slab's size wasn't varied for this case."], "doubts": ["An amorphous surface has many unlike sites, and this is one site of one small model."], "reacting_bonds": {"site_and_mechanism": "Si goes to a terminal F of the same Zr atom", "bonds_to_form": ["Cl107–Zr91", "Si106–F26"], "bonds_to_break": ["Si106–Cl107"], "bonds_free_to_break_or_stay": ["F26–Zr91"]}, "outcome": "One saddle was found on the path.", "values": [{"quantity": "barrier", "definition": "The energy of the saddle less that of the adsorbed complex. The path itself starts 0.06 eV above the latter, and no barrier between those two was calculated.", "eV": {"r²SCAN+rVV10": 0.7, "HSE06-D3(BJ)": 0.7, "rev-vdW-DF2": 0.65, "RPBE": 0.57, "ωB97M-V": 0.71}, "agreement": "The slab's 4 methods with dispersion span 0.06 eV, or 9% of r²SCAN+rVV10's value.", "zero_point_term_to_add_eV": {"r²SCAN+rVV10": -0.01}}, {"quantity": "saddle's energy from the gas", "definition": "The energy of the saddle less that of the reactants apart. It's negative where the saddle lies below the gas's level.", "eV": {"r²SCAN+rVV10": 0.1, "HSE06-D3(BJ)": 0.14, "rev-vdW-DF2": 0.23, "RPBE": 1.05, "ωB97M-V": 0.12}, "agreement": "The slab's 4 methods with dispersion agree on the sign, and span 0.13 eV. RPBE, without dispersion, has the same sign as r²SCAN+rVV10.", "zero_point_term_to_add_eV": {"r²SCAN+rVV10": 0.03}}, {"quantity": "reverse barrier", "definition": "The energy of the saddle less that of the path's end.", "eV": {"r²SCAN+rVV10": 1.0, "HSE06-D3(BJ)": 0.97, "rev-vdW-DF2": 0.86, "RPBE": 0.69, "ωB97M-V": 1.0}, "agreement": "The slab's 4 methods with dispersion span 0.14 eV, or 14% of r²SCAN+rVV10's value.", "zero_point_term_to_add_eV": {"r²SCAN+rVV10": -0.02}}, {"quantity": "largest rise", "definition": "Each method's own largest rise from one state to a later one, between the reactants and the products, among the states that it calculated. In r²SCAN+rVV10 it's from the adsorbed complex to the saddle.", "eV": {"r²SCAN+rVV10": 0.7, "HSE06-D3(BJ)": 0.7, "rev-vdW-DF2": 0.65, "RPBE": 1.05, "ωB97M-V": 0.71}, "agreement": "The slab's 4 methods with dispersion span 0.06 eV, or 9% of r²SCAN+rVV10's value.", "zero_point_term_to_add_eV": {"r²SCAN+rVV10": -0.01}}, {"quantity": "adsorption energy", "definition": "The energy of the adsorbed complex less that of the reactants apart. It's negative where the gas binds, before it reacts. Only places near the reacting sites were searched.", "eV": {"r²SCAN+rVV10": -0.61, "HSE06-D3(BJ)": -0.57, "rev-vdW-DF2": -0.42, "RPBE": 0.48, "ωB97M-V": -0.6}, "agreement": "The slab's 4 methods with dispersion agree on the sign, and span 0.19 eV, or 31% of r²SCAN+rVV10's value. RPBE, without dispersion, has the opposite sign to r²SCAN+rVV10.", "zero_point_term_to_add_eV": {"r²SCAN+rVV10": 0.04}}, {"quantity": "reaction energy", "definition": "The energy of the products apart less that of the reactants apart. It's negative where the step releases energy. The surface after was relaxed from this path's end, and may not be in its lowest form.", "eV": {"r²SCAN+rVV10": -0.22, "HSE06-D3(BJ)": -0.19, "rev-vdW-DF2": -0.15, "RPBE": -0.06, "ωB97M-V": -0.18}, "agreement": "The slab's 4 methods with dispersion agree on the sign, and span 0.07 eV, or 32% of r²SCAN+rVV10's value. RPBE, without dispersion, has the same sign as r²SCAN+rVV10.", "zero_point_term_to_add_eV": {"r²SCAN+rVV10": 0.01}}, {"quantity": "reaction energy before anything leaves", "definition": "The energy of the path's end less that of the reactants apart.", "eV": {"r²SCAN+rVV10": -0.91, "HSE06-D3(BJ)": -0.84, "rev-vdW-DF2": -0.63, "RPBE": 0.36, "ωB97M-V": -0.89}, "agreement": "The slab's 4 methods with dispersion agree on the sign, and span 0.28 eV, or 31% of r²SCAN+rVV10's value. RPBE, without dispersion, has the opposite sign to r²SCAN+rVV10.", "zero_point_term_to_add_eV": {"r²SCAN+rVV10": 0.04}}, {"quantity": "desorption energy of what leaves", "definition": "The energy of the products apart less that of the path's end. It includes the surface's relaxation afterwards, and no barrier to it was searched for.", "eV": {"r²SCAN+rVV10": 0.69, "HSE06-D3(BJ)": 0.65, "rev-vdW-DF2": 0.48, "RPBE": -0.42, "ωB97M-V": 0.71}, "agreement": "The slab's 4 methods with dispersion agree on the sign, and span 0.23 eV, or 33% of r²SCAN+rVV10's value. RPBE, without dispersion, has the opposite sign to r²SCAN+rVV10.", "zero_point_term_to_add_eV": {"r²SCAN+rVV10": -0.04}}], "rate_constants": {"about": "log₁₀ of rates in s⁻¹ over one saddle at one site, by harmonic transition-state theory. Each takes its method's energies, and r²SCAN+rVV10's quantum vibrations of the atoms that the zero-point terms cover, with those under 50 cm⁻¹ raised to that. The spread is that of the methods with dispersion. It isn't the whole error, since tunnelling, other paths, anharmonic motion and the other atoms' entropy are left out. None is given where a barrier is too low for the theory, or from a molecule that the method binds by under 3kT. They haven't been checked against measurements, and aren't rates of growth or etching.", "tables": [{"of": "From the gas over the saddle. It's for a free site and an ideal gas at 1 Torr, and holds while adsorbed molecules mostly desorb again. None is given where they would mostly fill the site.", "rates": [{"celsius": 150, "log10_per_second": {"r²SCAN+rVV10": -1.9, "HSE06-D3(BJ)": -2.4, "rev-vdW-DF2": -3.5, "RPBE": -13.3, "ωB97M-V": -2.1}, "spread_in_decades": 1.6}, {"celsius": 250, "log10_per_second": {"r²SCAN+rVV10": -1.5, "HSE06-D3(BJ)": -1.9, "rev-vdW-DF2": -2.8, "RPBE": -10.7, "ωB97M-V": -1.7}, "spread_in_decades": 1.3}, {"celsius": 350, "log10_per_second": {"r²SCAN+rVV10": -1.2, "HSE06-D3(BJ)": -1.5, "rev-vdW-DF2": -2.3, "RPBE": -8.9, "ωB97M-V": -1.3}, "spread_in_decades": 1.1}]}, {"of": "From the adsorbed complex over the saddle. The molecule can desorb instead, so this doesn't rank gases by how readily they react.", "rates": [{"celsius": 150, "log10_per_second": {"r²SCAN+rVV10": 4.0, "HSE06-D3(BJ)": 4.0, "rev-vdW-DF2": 4.6, "RPBE": null, "ωB97M-V": 3.9}, "spread_in_decades": 0.7}, {"celsius": 250, "log10_per_second": {"r²SCAN+rVV10": 5.6, "HSE06-D3(BJ)": 5.6, "rev-vdW-DF2": 6.1, "RPBE": null, "ωB97M-V": 5.5}, "spread_in_decades": 0.6}, {"celsius": 350, "log10_per_second": {"r²SCAN+rVV10": 6.7, "HSE06-D3(BJ)": 6.7, "rev-vdW-DF2": 7.1, "RPBE": null, "ωB97M-V": 6.6}, "spread_in_decades": 0.5}]}, {"of": "Backwards from the path's end over the saddle. The molecule can desorb instead, so this doesn't rank gases by how readily they react.", "rates": [{"celsius": 150, "log10_per_second": {"r²SCAN+rVV10": 0.6, "HSE06-D3(BJ)": 1.0, "rev-vdW-DF2": 2.3, "RPBE": null, "ωB97M-V": 0.7}, "spread_in_decades": 1.7}, {"celsius": 250, "log10_per_second": {"r²SCAN+rVV10": 2.9, "HSE06-D3(BJ)": 3.2, "rev-vdW-DF2": 4.2, "RPBE": null, "ωB97M-V": 2.9}, "spread_in_decades": 1.3}, {"celsius": 350, "log10_per_second": {"r²SCAN+rVV10": 4.4, "HSE06-D3(BJ)": 4.7, "rev-vdW-DF2": 5.6, "RPBE": null, "ωB97M-V": 4.5}, "spread_in_decades": 1.2}]}]}, "states": {"about": "All of these are r²SCAN+rVV10's, unless a key names another method. An atom's number is its place in the cell, and a bonded neighbour is any atom within about 1.3 times the sum of the covalent radii, which at a saddle can be a mere contact. Energies count from the surface before the step, with any arriving gas far away. An imaginary wavenumber is from DFT's curvature along a direction that the optimiser's model gave, so its size is a lower limit. A slab's gap and edges are those of the whole thin slab at its k-points, surface states and underside included, so they aren't the material's own. Where a molecule has no bound empty level, its LUMO is a state of its box. The dipole is the whole cell's, and is positive where its positive end is on top.", "in_order": [{"state": "the surface before the step", "is": "a minimum", "lengths_Å": {"F26–Zr91": 1.87}, "bonded_neighbours_Å": {"F26": "Zr91 1.87", "Zr91": "F26 1.87, F61 2.02, F31 2.03, F56 2.04, F35 2.05, F71 2.12"}, "bader_charges_e": {"F26": -0.65, "Zr91": 2.89}, "gap_eV": {"r²SCAN+rVV10": 5.57, "HSE06-D3(BJ)": 7.06}, "band_edges_from_the_vacuum_eV": {"r²SCAN+rVV10": {"highest_filled": -10.66, "lowest_empty": -5.09}, "HSE06-D3(BJ)": {"highest_filled": -11.84, "lowest_empty": -4.78}}, "dipole_e_Å": -0.31}, {"state": "the arriving gas", "is": "a molecule of SiC₂H₆Cl₂", "lengths_Å": {"Si106–Cl107": 2.06}, "bonded_neighbours_Å": {"Si106": "C109 1.85, C113 1.85, Cl107 2.06, Cl108 2.06", "Cl107": "Si106 2.06"}, "bader_charges_e": {"Si106": 2.97, "Cl107": -0.79}, "homo_lumo_gap_eV": {"r²SCAN+rVV10": 7.34, "HSE06-D3(BJ)": 7.61}}, {"state": "the adsorbed complex", "is": "a minimum off the path, the lowest that was found with the gas whole, which may lie at another site", "energy_eV": -0.61, "lengths_Å": {"Si106–Cl107": 2.14, "Cl107–Zr91": 2.81, "Cl107–F61": 2.82}, "bonded_neighbours_Å": {"F61": "Zr91 2.04, Zr105 2.14", "Zr91": "F26 1.89, F61 2.04, F56 2.07, F31 2.07, F35 2.09, F71 2.12, Cl107 2.81", "Si106": "C109 1.84, C113 1.84, Cl108 2.04, Cl107 2.14", "Cl107": "Si106 2.14, Zr91 2.81"}, "bader_charges_e": {"F61": -0.74, "Zr91": 2.87, "Si106": 2.95, "Cl107": -0.73, "sum over the atoms from the gas": 0.11}, "gap_eV": {"r²SCAN+rVV10": 3.76, "HSE06-D3(BJ)": 4.71}, "dipole_e_Å": 0.2}, {"state": "the path's start", "is": "a minimum", "energy_eV": -0.54, "lengths_Å": {"Cl107–Zr91": 2.76, "Si106–F26": 3.13, "Si106–Cl107": 2.15, "F26–Zr91": 1.91}}, {"state": "the saddle", "is": "a saddle", "energy_eV": 0.1, "lengths_Å": {"Cl107–Zr91": 2.47, "Si106–F26": 1.88, "Si106–Cl107": 2.59, "F26–Zr91": 2.09}, "angles_deg": {"Si106–Cl107–Zr91": 90, "F26–Zr91–Cl107": 70, "Cl107–Si106–F26": 70, "Zr91–F26–Si106": 128}, "imaginary_wavenumber_per_cm": 130, "bonded_neighbours_Å": {"F26": "Si106 1.88, Zr91 2.09", "Zr91": "F61 2.03, F56 2.04, F31 2.06, F26 2.09, F71 2.10, F35 2.10, Cl107 2.47", "Si106": "C109 1.84, C113 1.85, F26 1.88, Cl108 2.09, Cl107 2.59", "Cl107": "Zr91 2.47, Si106 2.59"}, "bader_charges_e": {"F26": -0.82, "Zr91": 2.85, "Si106": 2.93, "Cl107": -0.62}, "gap_eV": {"r²SCAN+rVV10": 3.39, "HSE06-D3(BJ)": 4.37}, "dipole_e_Å": 0.05}, {"state": "the path's end", "is": "a minimum", "energy_eV": -0.91, "lengths_Å": {"Cl107–Zr91": 2.35, "Si106–F26": 1.67, "Si106–Cl107": 3.69, "F26–Zr91": 2.29}, "bonded_neighbours_Å": {"F26": "Si106 1.67, Zr91 2.29", "Zr91": "F31 2.05, F56 2.05, F61 2.06, F35 2.09, F71 2.12, F26 2.29, Cl107 2.35", "Si106": "F26 1.67, C113 1.83, C109 1.83, Cl108 2.04", "Cl107": "Zr91 2.35"}, "bader_charges_e": {"F26": -0.87, "Zr91": 2.81, "Si106": 3.05, "Cl107": -0.57}, "gap_eV": {"r²SCAN+rVV10": 3.74, "HSE06-D3(BJ)": 4.72}, "dipole_e_Å": 0.26}, {"state": "the surface after the step", "is": "a minimum", "lengths_Å": {"Cl107–Zr91": 2.32}, "bonded_neighbours_Å": {"Zr91": "F61 2.02, F31 2.03, F56 2.04, F35 2.05, F71 2.11, Cl107 2.32", "Cl107": "Zr91 2.32"}, "bader_charges_e": {"Zr91": 2.79, "Cl107": -0.57}, "gap_eV": {"r²SCAN+rVV10": 4.59, "HSE06-D3(BJ)": 5.58}, "band_edges_from_the_vacuum_eV": {"r²SCAN+rVV10": {"highest_filled": -9.61, "lowest_empty": -5.02}, "HSE06-D3(BJ)": {"highest_filled": -10.29, "lowest_empty": -4.7}}, "dipole_e_Å": -0.25}, {"state": "the leaving gas", "is": "a molecule of SiC₂H₆ClF", "lengths_Å": {"Si106–F26": 1.6}, "bonded_neighbours_Å": {"F26": "Si106 1.60", "Si106": "F26 1.60, C109 1.84, C113 1.84, Cl108 2.06"}, "bader_charges_e": {"F26": -0.87, "Si106": 3.08}, "homo_lumo_gap_eV": {"r²SCAN+rVV10": 7.41, "HSE06-D3(BJ)": 7.7}}]}, "structures": {"about": "Positions in Å of the reacting groups and the atoms that hold them, with the vacuum along +z. The minima and saddles are r²SCAN+rVV10's. The slab is periodic in its plane, so two bonded atoms may be printed a cell apart.", "the path's start": "F26 11.17 5.98 17.24; F31 10.22 4.99 15.05; F35 14.19 5.24 15.24; F56 12.34 7.39 15.32; F61 12.32 3.39 15.33; F71 12.27 5.51 13.62; Zr91 12.14 5.38 15.72; Si106 11.98 3.71 19.23; Cl107 13.52 4.42 17.91; Cl108 12.97 2.32 20.35; C109 10.69 2.88 18.20; H110 9.98 2.39 18.86; H111 10.13 3.59 17.59; H112 11.14 2.12 17.56; C113 11.46 5.12 20.28; H114 12.32 5.55 20.80; H115 10.99 5.90 19.68; H116 10.75 4.77 21.03", "the saddle": "F26 10.82 6.19 17.11; F31 10.22 4.93 15.05; F35 14.16 5.22 15.23; F56 12.33 7.38 15.33; F61 12.34 3.39 15.39; F71 12.29 5.49 13.61; Zr91 12.12 5.38 15.70; Si106 10.84 6.00 18.98; Cl107 13.03 5.03 17.97; Cl108 11.87 5.71 20.77; C109 9.62 4.63 18.91; H110 9.14 4.53 19.89; H111 8.86 4.81 18.15; H112 10.11 3.68 18.70; C113 10.40 7.79 19.09; H114 11.26 8.41 18.83; H115 9.60 8.03 18.40; H116 10.11 8.04 20.11", "the path's end": "F26 10.80 6.57 17.10; F31 10.24 4.98 15.15; F35 14.19 5.24 15.16; F56 12.39 7.38 15.34; F61 12.33 3.42 15.07; F71 12.29 5.54 13.60; Zr91 12.17 5.37 15.71; Si106 10.01 6.78 18.56; Cl107 12.87 4.57 17.80; Cl108 11.50 7.05 19.93; C109 9.10 5.21 18.83; H110 8.53 5.26 19.76; H111 8.40 5.04 18.01; H112 9.78 4.37 18.90; C113 9.06 8.33 18.38; H114 9.69 9.12 17.96; H115 8.18 8.19 17.75; H116 8.72 8.66 19.37"}, "run_times": ["search for a molecule's low forms with the learned potential OrbMol-v2, 2 runs (11 atoms): 19 s each on 8 vCPUs (AMD EPYC).", "search for the step's paths with the learned potential PET-MAD and D3(BJ) (116 atoms): 6,066 s on 16 vCPUs (AMD EPYC).", "r²SCAN+rVV10 relaxation, with the learned potential PET-MAD choosing the steps, 12 runs (105 to 116 atoms): 55 to 228 s each on 16 vCPUs (AMD EPYC, Intel Xeon).", "r²SCAN+rVV10 single point, with a search for lower electronic states, 15 runs (105 to 116 atoms): 103 to 310 s each on 16 vCPUs (AMD EPYC, Intel Xeon, Intel Xeon 6975P-C).", "r²SCAN+rVV10 relaxation of a molecule in the DFT code, with the learned potential PET-MAD choosing the steps, 3 runs (11 atoms): 19 to 101 s each on 8 vCPUs (AMD EPYC, Intel Xeon).", "r²SCAN+rVV10 single point of a molecule in the DFT code, with a search for lower electronic states, 5 runs (11 atoms): 28 to 106 s each on 8 vCPUs (AMD EPYC, Intel Xeon).", "r²SCAN+rVV10 search for saddles and their ends in the DFT code, with the learned potential PET-MAD choosing the steps (116 atoms): 5,724 s on 16 vCPUs (Intel Xeon).", "rev-vdW-DF2 single point of a molecule in the DFT code, with a search for lower electronic states, 4 runs (11 atoms): 21 to 32 s each on 8 vCPUs (AMD EPYC).", "RPBE single point of a molecule in the DFT code, with a search for lower electronic states, 4 runs (11 atoms): 11 to 16 s each on 8 vCPUs (AMD EPYC).", "HSE06-D3(BJ) single point of a molecule in the DFT code, with a search for lower electronic states, 4 runs (11 atoms): 25 to 34 s each on 8 vCPUs (AMD EPYC).", "ωB97M-V single point of a molecule in the DFT code, with a search for lower electronic states, 2 runs (11 atoms): 68 to 112 s each on 8 vCPUs (AMD EPYC).", "rev-vdW-DF2 single point, with a search for lower electronic states, 3 runs (105 atoms): 73 to 114 s each on 16 vCPUs (AMD EPYC, Intel Xeon).", "RPBE single point, with a search for lower electronic states, 3 runs (105 atoms): 38 to 66 s each on 16 vCPUs (AMD EPYC, Intel Xeon).", "HSE06-D3(BJ) single point, with a search for lower electronic states, 3 runs (105 atoms): 17 to 22 s each on one H100.", "ωB97M-V single point, with a search for lower electronic states (105 atoms): 3,645 s on 16 vCPUs (Intel Xeon).", "rev-vdW-DF2 single points on 4 structures in the DFT code, with a search for lower electronic states (116 atoms): 553 s on 16 vCPUs (Intel Xeon).", "RPBE single points on 4 structures in the DFT code, with a search for lower electronic states (116 atoms): 411 s on 16 vCPUs (Intel Xeon).", "HSE06-D3(BJ) single points on 4 structures in the DFT code, with a search for lower electronic states (116 atoms): 123 s on one H100.", "ωB97M-V single points on 4 structures in the DFT code, with a search for lower electronic states (116 atoms): 194 s on one H100.", "r²SCAN+rVV10 force constants by finite differences in the DFT code, 5 runs (105 to 116 atoms): 615 to 1,517 s each on 16 vCPUs (AMD EPYC, Intel Xeon).", "r²SCAN+rVV10 force constants by finite differences in the DFT code, 2 runs (11 atoms): 260 to 350 s each on 8 vCPUs (AMD EPYC).", "search for bound states with the learned potential PET-MAD and D3(BJ) (116 atoms): 400 s on 16 vCPUs (AMD EPYC).", "ωB97M-V single point, with a search for lower electronic states, 2 runs (105 atoms): 43 to 52 s each on one H100.", "search for low forms with the learned potential PET-MAD and D3(BJ) (105 atoms): 973 s on 16 vCPUs (AMD EPYC).", "r²SCAN+rVV10 relaxation of a molecule in the DFT code, with the learned potential OrbMol-v2 choosing the steps, 2 runs (11 atoms): 19 to 20 s each on 16 vCPUs (AMD EPYC).", "a run of the DFT code that needed more memory, 2 runs (11 atoms): 52 to 53 s each on 8 vCPUs (AMD EPYC).", "ωB97M-V single point of a molecule in the DFT code, with a search for lower electronic states, 2 runs (11 atoms): 19 to 21 s each on one H200."]}